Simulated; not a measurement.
{"formula": "Nb3Sb3O13", "space_group": "Cm", "property": "large polarons", "method": {"name": "r²SCAN, by Fröhlich's model and Feynman's solution of it, from the band masses, the Born charges and the vibrations at Γ", "program": "dft", "known_error": "In our tests on six simple semiconductors and halides, the electrons' coupling lay within 20% of the value that follows from measurements in five (listed by Devreese, arXiv:cond-mat/0004497) and was half of it in CuCl (whose measured phonon we took from memory), and holes, edges of d or f bands and compounds of Pb, Bi or Po weren't tested."}, "notes": ["Spin–orbit coupling is left out. Where an edge is made of the levels of Sb, other than s levels, it can change that carrier's mass severalfold, and the other values change with the mass.", "Masses are in electron masses, at the polar phonons' energy from each band edge, and α is the Fröhlich coupling. The model leaves out short-range forces, which can trap a carrier whatever its α.", "Here k is in the reciprocal vectors of the cell that is given.", "The remaining notes are on the crystal's structure and ground state.", "In a wide-gap oxide of Ti, V, Nb, Ta, Mo or W, the gap in r²SCAN is typically 0 to 15% below the measured edge of absorption, by our tests."], "caution": "Some of these results are doubtful; see the notes after them.", "values": {"electron_frohlich_coupling": null, "electron_polaron_binding_meV": null, "electron_polaron_mass_m_e": null, "hole_frohlich_coupling": null, "hole_polaron_binding_meV": null, "hole_polaron_mass_m_e": null, "mean_longitudinal_polar_phonon_meV": null}, "structure": {"cell": {"a": 13.012, "b": 7.399, "c": 7.472, "beta": 124.83}, "sites": [["Nb", "2a", 0, 0, 0], ["Nb", "4b", 0.2497, 0.2487, 0.5287], ["Sb", "2a", 1.0031, 0, 0.5086], ["Sb", "4b", 0.2533, 0.2625, 0.0884], ["O", "2a", 0.0632, 0, 0.8129], ["O", "2a", 0.3035, 0, 0.5558], ["O", "2a", 0.6778, 0, 0.9969], ["O", "2a", 0.7027, 0, 0.4576], ["O", "2a", 0.9487, 0, 0.1988], ["O", "4b", 0.1228, 0.1908, 0.565], ["O", "4b", 0.1414, 0.1891, 0.1838], ["O", "4b", 0.3707, 0.3137, 0.416], ["O", "4b", 0.3815, 0.3154, 0.8192]], "relaxed_in": "r²SCAN", "starting_structure": "a calculated one from the Materials Project"}, "ground_state": {"method": "r²SCAN", "program": "dft", "energy_above_hull_meV_per_atom": 30, "magnetic_order": "none"}, "notes_on_the_results": {"notes": ["A vibration at Γ is imaginary, at 85i cm⁻¹, so the crystal would distort. That vibration's kinetic energy is 85% Nb.", "ε∞ is 4.56. What follows is for the undistorted crystal, and leaves out any vibration that stays imaginary with the long wave's own field. By the others, 1/ε∞ − 1/ε₀, as a mean over directions, is 0.204. The longitudinal polar modes that screen most lie between 28 and 111 meV. One mean stands for them only roughly. Of all this, only ε∞ counts as a value.", "Electrons, at the zone-boundary point k = (1, 0, 0): the conductivity mass is 2.8, and α uses ⟨√m⟩² = 4.5. Summed over the polar modes, α is 6.49, and with a mean phonon of 67 meV the length √(ħ/2mω) is 3.5 Å. The polaron is bound by 496 meV, and its mass is 94. With the band's anisotropy, the coupling is taken to add to the polaron's mass as α = 8.11 would in a round band. By direction and band, the masses run from about 1.8 to 15 or more, so one mass stands for them only roughly. The polaron's binding and mass are unsure, since so strongly coupled a carrier may well trap itself and hop, which a large polaron's model doesn't describe. None of these numbers for the electrons counts as a value, since the crystal would distort, and since in r²SCAN another valley at a point near k = (0.62, 0.37, 0.03), or a flat stretch of the band, lies within 0.05 eV of their edge, and the model leaves that out.", "Holes, at the zone-boundary point k = (1, 0, −0.5): the conductivity mass is 1.6, and α uses ⟨√m⟩² = 2.0. Summed over the polar modes, α is 4.29, and with a mean phonon of 67 meV the length √(ħ/2mω) is 5.3 Å. The polaron is bound by 307 meV, and its mass is 6.7. With the band's anisotropy, the coupling is taken to add to the polaron's mass as α = 5.08 would in a round band. By direction and band, the masses run from about 1.2 to 11 or more, so one mass stands for them only roughly. So heavy a carrier, with so short a length, may really be a small polaron, which this model doesn't describe. None of these numbers for the holes counts as a value, since the crystal would distort."]}, "run_times": {"this_property": ["r²SCAN DFPT Γ-point phonons, permittivity and Born charges with their ground state (19 atoms, 3×3×3 k-mesh, further k-points of its own for the field's response): 34 s on 16 vCPUs (AMD EPYC).", "r²SCAN single point with band energies, 3 runs (19 atoms, 3×3×3 k-mesh): from 6 s (bands at 34 k-points) to 14 s (bands at 105 k-points) on 16 vCPUs (AMD EPYC), summing to 34 s.", "r²SCAN single point with band energies, 5 runs (19 atoms, 3×3×3 k-mesh): from 12 s (bands at 1 k-point) to 31 s (bands at 27 k-points) on 4 vCPUs (Intel Xeon), summing to 1.7 min.", "Together these used 25 vCPU-minutes."]}}